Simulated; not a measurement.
{"formula": "ScPO4", "space_group": "P6_3mc", "property": "refractive index and optical absorption", "method": {"name": "r²SCAN by independent particles, moved to HSE06's gap, without excitons, local fields, phonons or spin–orbit coupling", "program": "dft", "known_error": "In our tests on 54 crystals with direct gaps over 1.2 eV, it missed the refractive index measured below the gap by 3% on average, while Abbe numbers were about a quarter too high, and absorption near the edge was often only half the measured."}, "notes": ["The onsets share the error of HSE06's gap. In our tests on 19 crystals other than halides to which it gave over 6 eV, HSE06 missed the measured gap, mostly an edge of absorption, by 0.65 eV on average, and was usually too narrow.", "The remaining notes are on the crystal's structure and ground state.", "The gap in r²SCAN is typically 20 to 30% too narrow, by our tests."], "values": {"refractive_index_at_long_wavelengths": 1.46, "electronic_permittivity": 2.13, "refractive_index_at_589_nm": 1.48, "birefringence_at_long_wavelengths": 0.0, "birefringence_at_589_nm": 0.0, "abbe_number": 45, "onset_of_direct_absorption_at_1_per_μm_eV": 6.72, "onset_above_band_gap_eV": 0.0, "onset_of_direct_absorption_at_10_per_μm_eV": 6.85, "direct_absorption_at_589_nm_per_μm": 0, "efficiency_of_an_ideal_solar_cell_0.5_μm_thick_by_direct_absorption_percent": 0.0}, "structure": {"cell": {"a": 5.696, "c": 9.265}, "sites": [["Sc", "2b", "1/3", "2/3", 0], ["P", "2b", "1/3", "2/3", 0.3759], ["O", "2b", "1/3", "2/3", 0.2108], ["O", "6c", 0.4796, 0.5204, 0.431]], "relaxed_in": "r²SCAN", "starting_structure": "a calculated one from the Open Quantum Materials Database"}, "ground_state": {"method": "r²SCAN", "program": "dft", "energy_above_hull_meV_per_atom": 153, "magnetic_order": "none"}, "notes_on_the_results": {"notes": ["Every transition is moved up by 0.92 eV, which makes the least direct gap 6.72 eV, as in HSE06. That is also its band gap.", "The transition across r²SCAN's least direct gap, at Γ, is forbidden or nearly so: its Kane energy 2|p|²/m is under 0.01 eV. The first transition at that point whose mean Kane energy is 1 eV or more lies 0.27 eV higher.", "The polarisations' onsets lie close together: their spread, from where one reaches 1 per μm to where all do, is 0.06 eV.", "Up to 14 eV, the mean ε₂, smoothed by 0.1 eV, has peaks of 3.0 at 7.3 eV, 2.4 at 9.7 eV and 2.9 at 12.7 eV.", "The remaining notes are on the crystal's structure and ground state.", "The crystal lies 153 meV per atom above another structure of this formula, a measured one (COD 9001949) in space group I4_1/amd."]}, "run_times": {"this_property": ["HSE06 single point with band energies (12 atoms, 32 k-points, bands at 2 k-points): 16 s on 16 vCPUs (AMD EPYC).", "r²SCAN single point with independent-particle optics (12 atoms, 75 k-points, 104 bands, k·p interpolation between the k-points): 43 s on 4 vCPUs (AMD EPYC).", "r²SCAN single point with independent-particle optics (12 atoms, 75 k-points, 1 k-point for the optics, 42 empty bands): 14 s on 4 vCPUs (AMD EPYC).", "Together these used 8.1 vCPU-minutes."]}}